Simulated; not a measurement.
{"formula": "SrTi(BO3)2", "space_group": "R-3", "property": "infrared spectrum", "method": {"name": "r²SCAN, from the harmonic vibrations at Γ and the Born charges", "program": "dft", "known_error": "In our tests of r²SCAN on 200 measured infrared and Raman lines of 41 crystals, half of the frequencies were within 1.6% and nine in ten within 7%, soft ones worst, but no intensity was compared with a measurement."}, "notes": ["By symmetry, the optical modes are 4Ag + 4Eg, seen in Raman spectra alone; and 5Au + 5Eu, seen in infrared spectra alone.", "Only a few kinds of bond are examined in naming a mode's motion, so it may also stretch others.", "The lines are at their harmonic, transverse frequencies. Stability away from Γ wasn't calculated. Intensities are areas, averaged over directions and for a mole of the formula as it's written. A relative one has the largest as 100, and is null where symmetry forbids the line. Brackets give the direction of the field that is absorbed. Only the main shares of the kinetic energy are given.", "The remaining notes are on the crystal's structure and ground state.", "In a wide-gap oxide of Ti, V, Nb, Ta, Mo or W, the gap in r²SCAN is typically 0 to 15% below the measured edge of absorption, by our tests."], "values": {"infrared_active_lines": 10, "strongest_line_cm-1": 1211, "its_intensity_km_per_mol": 7617, "total_intensity_km_per_mol": 13711, "highest_polar_longitudinal_frequency_cm-1": 1400, "lines": [{"frequency_cm-1": 126, "symmetry": "Eu (⊥ c)", "relative_intensity": 2, "raman_active": false, "kinetic_energy": "Sr 60%, O 26%"}, {"frequency_cm-1": 131, "symmetry": "Au (∥ c)", "relative_intensity": 3, "raman_active": false, "kinetic_energy": "Sr 52%, O 43%"}, {"frequency_cm-1": 178, "symmetry": "Eg", "relative_intensity": null, "raman_active": true, "kinetic_energy": "O 90%", "motion": "shifts BO₃ groups"}, {"frequency_cm-1": 238, "symmetry": "Ag", "relative_intensity": null, "raman_active": true, "kinetic_energy": "O 95%", "motion": "turns BO₃ groups"}, {"frequency_cm-1": 265, "symmetry": "Eu (⊥ c)", "relative_intensity": 0, "raman_active": false, "kinetic_energy": "O 82%", "motion": "turns BO₃ groups"}, {"frequency_cm-1": 267, "symmetry": "Au (∥ c)", "relative_intensity": 1, "raman_active": false, "kinetic_energy": "O 80%", "motion": "turns BO₃ groups"}, {"frequency_cm-1": 320, "symmetry": "Eu (⊥ c)", "relative_intensity": 53, "raman_active": false, "kinetic_energy": "Ti 54%, O 43%", "motion": "stretches Ti–O"}, {"frequency_cm-1": 387, "symmetry": "Eg", "relative_intensity": null, "raman_active": true, "kinetic_energy": "O 95%", "motion": "turns BO₃ groups"}, {"frequency_cm-1": 411, "symmetry": "Au (∥ c)", "relative_intensity": 7, "raman_active": false, "kinetic_energy": "Ti 71%, O 18%", "motion": "stretches Ti–O"}, {"frequency_cm-1": 424, "symmetry": "Ag", "relative_intensity": null, "raman_active": true, "kinetic_energy": "O 73%, B 27%", "motion": "shifts BO₃ groups"}, {"frequency_cm-1": 615, "symmetry": "Eu (⊥ c)", "relative_intensity": 5, "raman_active": false, "kinetic_energy": "O 88%", "motion": "bends BO₃ groups"}, {"frequency_cm-1": 627, "symmetry": "Eg", "relative_intensity": null, "raman_active": true, "kinetic_energy": "O 90%", "motion": "bends BO₃ groups"}, {"frequency_cm-1": 712, "symmetry": "Au (∥ c)", "relative_intensity": 6, "raman_active": false, "kinetic_energy": "B 77%, O 22%", "motion": "bends BO₃ groups"}, {"frequency_cm-1": 739, "symmetry": "Ag", "relative_intensity": null, "raman_active": true, "kinetic_energy": "B 68%, O 32%", "motion": "bends BO₃ groups"}, {"frequency_cm-1": 981, "symmetry": "Au (∥ c)", "relative_intensity": 2, "raman_active": false, "kinetic_energy": "O 99%", "motion": "stretches B–O symmetrically"}, {"frequency_cm-1": 1004, "symmetry": "Ag", "relative_intensity": null, "raman_active": true, "kinetic_energy": "O 100%", "motion": "stretches B–O symmetrically"}, {"frequency_cm-1": 1211, "symmetry": "Eu (⊥ c)", "relative_intensity": 100, "raman_active": false, "kinetic_energy": "B 76%, O 23%", "motion": "stretches B–O antisymmetrically"}, {"frequency_cm-1": 1230, "symmetry": "Eg", "relative_intensity": null, "raman_active": true, "kinetic_energy": "B 75%, O 25%", "motion": "stretches B–O antisymmetrically"}]}, "structure": {"cell": {"a": 4.916, "c": 16.144}, "sites": [["Sr", "3a", 0, 0, 0], ["Ti", "3b", 0, 0, 0.5], ["B", "6c", 0, 0, 0.2352], ["O", "18f", 0.026, 0.4291, 0.9045]], "relaxed_in": "r²SCAN", "starting_structure": "a calculated one, made by putting other elements into a structure from the Materials Project or the Crystallography Open Database and relaxing it with the learned potential PET-OMat"}, "ground_state": {"method": "r²SCAN", "program": "dft", "energy_above_hull_meV_per_atom": 8, "magnetic_order": "none"}, "notes_on_the_results": {"notes": ["The Born charges, as means over directions and each element's atoms, are 2.67 for Sr, 5.41 for Ti, 2.61 for B and −2.22 for O. A line's dipole needn't follow from the mean Born charges, since their principal values run from 0.67 to 3.58 for B and from −3.76 to −1.07 for O."]}, "run_times": {"this_property": ["r²SCAN DFPT Γ-point phonons, permittivity and Born charges with their ground state (10 atoms, 98 k-points, further k-points of its own for the field's response): 14 s on 16 vCPUs (AMD EPYC)."]}}